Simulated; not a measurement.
{"formula": "BaSrMnZn2As2O2", "space_group": "I4mm", "property": "magnetic ground state among collinear orders", "method": {"name": "r²SCAN", "program": "dft", "known_error": "On metals of V to Ni other than oxides and halides in our tests, it told rightly whether a magnet has a net moment or is an antiferromagnet in 82 of 96, made strong magnets' net moments 14% too large on average, and gave moments to 13 of 22 that have no magnetic order. Its competing phases and elements may have used any of our builds. Put on one zero, their energies agreed within 0.13 meV per atom in nine of ten, but about one magnetic run in fifty ended in another state."}, "notes": ["The moments are spins alone, and a site's is that within a sphere whose radius is about 0.4 of its atom's shortest bond.", "Plain r²SCAN's moments in the antiferromagnetic metals that we tested were about right where the measured ones are large, but 1 to 2 μB too high where those are about 2 μB or less. Plain r²SCAN also gives moments, small or large, to many metals that have no magnetic order."], "caution": "Some of these results are doubtful; see the notes after them.", "structure": {"cell": {"a": 4.176, "c": 19.122}, "sites": [["Ba", "2a", 0, 0, 0], ["Sr", "2a", 0, 0, 0.1781], ["Mn", "2a", 0, 0, 0.6013], ["Zn", "4b", 0, 0.5, 0.3344], ["As", "2a", 0, 0, 0.411], ["As", "2a", 0, 0, 0.7561], ["O", "4b", 0, 0.5, 0.0959]], "relaxed_in": "r²SCAN", "starting_structure": "a calculated one from the Open Quantum Materials Database"}, "values": {"magnetic_order": "antiferromagnetic", "kind_of_order_is_decided_in_this_method": false, "net_moment_μB_per_formula_unit": 0.0, "site_moments_μB": {"Mn": [3.94, -3.94], "O": [0.08, -0.08]}, "list_of_orders": [{"order": "the ground state's order (spins opposed in none of the Mn–Mn pairs at 4.18 Å and all at 10.01 Å)", "energy_meV_per_magnetic_atom": -3.1}, {"order": "spins opposed in none of the Mn–Mn pairs at 4.18 Å and half at 10.01 Å", "energy_meV_per_magnetic_atom": -1.6}, {"order": "parallel spins", "energy_meV_per_magnetic_atom": 0}, {"order": "spins opposed in 1/4 of the Mn–Mn pairs at 4.18 Å and 3/4 at 10.01 Å", "energy_meV_per_magnetic_atom": 7.6}, {"order": "spins opposed in all of the Mn–Mn pairs at 4.18 Å and half at 10.01 Å", "energy_meV_per_magnetic_atom": 36}]}, "ground_state": {"method": "r²SCAN", "program": "dft", "energy_above_hull_meV_per_atom": 25}, "notes_on_the_results": {"notes": ["By their coarse meshes of k-points, the list's energies can be several meV off.", "The magnetic order is undecided, since the lowest states are too close to rank with confidence. One of them has a net moment of 4.9 μB per formula unit, and the values are for another. Spins are parallel out to 9.34 Å, and opposed in all of the Mn–Mn pairs at 10.01 Å and in all at 11.62 Å. The spins form alternating (001) layers, 9.6 Å apart. The pairs that O bridges at over 140° are Mn–O–Mn at 4.18 Å (174°), all parallel.", "This is the lowest state found from six collinear starts. The list's distances and energies, per Mn, are from rougher runs with fewer k-points, on the structure relaxed from parallel spins. With the full k-points, and relaxed only where that promised a gain, this state lies 3.1 meV per Mn below parallel spins. Relaxing this order promised next to no gain, so its structure is the one to which the parallel start relaxed. The list leaves out further states, from +30 up."]}}